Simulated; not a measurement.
{"formula": "SrNi2In3", "space_group": "Cmcm", "property": "orbital make-up of the electronic states", "method": {"name": "r²SCAN, with Löwdin's projections of the states", "program": "our DFT code", "known_error": "In our tests on 61 crystals, our DFT code and VASP agreed within 0.05 eV on a centre and 1 point on a share nine times in ten, but another choice of orbitals often changes a share by 10 to 60% of itself, and typically moves a centre by 0.1 eV, or by 0.3 for an early metal's d and 0.7 for a metal's p."}, "notes": ["Our DFT code projects the states on free atoms' orbitals, made orthogonal by Löwdin's method, and our own script averages over energy, so counts and shares are approximate.", "A shell's centre is the mean energy of the middle 80% of its filled states, over all its element's atoms, and its marks are the means around their 10% and 90% points. Its count includes its share of the bonds, so a formally empty shell has one too.", "Energies are from the Fermi level, and states are counted down to −12 eV, or −17 for In 5s and In 5p. A shell may have gaps between its marks, so its centre is a mean and needn't be a level. Weight in a distant band can pull a mark far out, and the centre too.", "Densities of states are of both spins, and are converged to about 5%, except beside narrow peaks and in dips. Those at the Fermi level are averaged over about 0.1 eV, so beside a steep edge they take in its tail.", "The rest of the states lies in shells that aren't named, such as most elements' outer s, or in no orbital, as between the atoms. Most metals' empty p shells aren't projected on, so their neighbours' counts and shares take in part of that weight.", "The empty d shell of Sr is projected on for the shares, and not for the counts.", "The d shell of Sr is wide enough to take in part of the neighbours' states, so its weight at the Fermi level can be too high.", "These states are calculated without spin–orbit coupling, which would split In 5p."], "values": {"filled_shells": {"Ni 3d": {"electrons_per_atom": 8.9, "centre_eV": -1.64, "lower_mark_eV": -2.7, "upper_mark_eV": -0.8}, "In 5s": {"electrons_per_atom": 1.2, "centre_eV": -5.99, "lower_mark_eV": -8.7, "upper_mark_eV": -2.4}, "In 5p": {"electrons_per_atom": 2.5, "centre_eV": -2.93, "lower_mark_eV": -6.8, "upper_mark_eV": -0.6}}, "states_at_the_fermi_level_per_eV_per_atom": 0.57, "mean_states_per_eV_per_atom_in_ranges_from_the_fermi_level": {"−1.5 to 0 eV": 1.1, "−0.3 to 0 eV": 0.58, "0 to 0.3 eV": 0.52, "0 to 1.5 eV": 0.35}, "shares_at_the_fermi_level_percent": {"Ni 3d": 42, "In 5p": 34, "Sr 4d": 15, "In 5s": 3, "the rest": 5}, "states_at_the_fermi_level_per_eV_per_atom_of_its_element": {"Sr 4d": 0.52, "Ni 3d": 0.73, "In 5s": 0.037, "In 5p": 0.39}}, "structure": {"cell": {"a": 10.83, "b": 8.453, "c": 5.551}, "sites": [["Sr", "4c", 0, 0.1527, 0.25], ["Ni", "8e", 0.2964, 0, 0], ["In", "4c", 0, 0.5506, 0.25], ["In", "8g", 0.1939, 0.7829, 0.25]], "relaxed_in": "r²SCAN", "starting_structure": "a calculated one from the Alexandria database"}, "ground_state": {"method": "r²SCAN", "program": "our DFT code", "energy_above_hull_meV_per_atom": 77, "magnetic_order": "none"}, "notes_on_the_results": {"notes": ["Within 1.5 eV of the Fermi level the density of states, per eV and atom and averaged over about 0.1 eV, is highest (2.63) at the lower end of that range. Within 1.5 eV of the Fermi level it is lowest (0.21) at +0.95 eV."]}, "run_times": {"this_property": ["Our DFT code, r²SCAN single point with density of states, 2 runs (12 atoms, 252 k-points, 1,200-point k-mesh for the density of states): 52 to 70 s each on 16 vCPUs (Intel Xeon).", "Of these, the runs added for the analysis of the shells (methods run: r²SCAN) used 14 vCPU-minutes.", "Of these, the runs added for the analysis of the Fermi level (methods run: r²SCAN) used 19 vCPU-minutes.", "A calculation may also rest on runs that weren't added for it."]}}